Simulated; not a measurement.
{"formula": "YMo2F11", "space_group": "Ibam", "property": "band gap and magnetic moments under pressure", "method": {"name": "r²SCAN+U (U = 2.7 eV on Mo), from cells of slightly less and more volume with the shape and atoms relaxed, at 0 K", "program": "dft", "known_error": "In our tests of r²SCAN on nine mostly stiff crystals without moments, the gap's dE/d ln V was on average 1.0 eV from the measured one and its dE/dP 7 meV per GPa, though a soft crystal's error per GPa can be many times that, and those tests say nothing of a magnet's slopes."}, "notes": ["The remaining notes are on the crystal's structure and ground state.", "The gap in r²SCAN+U may be too narrow, but a U on Mo or W can also open a gap in a crystal that is really a metal.", "r²SCAN+U can choose the wrong magnetic order, or give one to a crystal that really has none."], "caution": "Some of these results are doubtful; see the notes after them.", "structure": {"cell": {"a": 7.542, "b": 9.705, "c": 10.578}, "sites": [["Y", "4a", 0, 0, 0.25], ["Mo", "8j", 0.1392, 0.3193, 0], ["F", "4d", 0.5, 0, 0], ["F", "8j", 0.1325, 0.7164, 0], ["F", "16k", 0.0959, 0.185, 0.1395], ["F", "16k", 0.2341, 0.0708, 0.3691]], "relaxed_in": "r²SCAN+U (U = 2.7 eV on Mo)", "starting_structure": "a calculated one from the Alexandria database"}, "values": {"gap_slope_with_pressure_meV_per_GPa": 10.9, "gap_slope_with_log_volume_eV": -1.1, "least_direct_gap_slope_with_log_volume_eV": -1.18, "log_moment_slope_with_log_volume": 0.1, "hydrostatic_bulk_modulus_GPa": 101}, "ground_state": {"method": "r²SCAN+U", "program": "dft", "energy_above_hull_meV_per_atom": 6, "band_gap_eV": 2.58, "magnetic_order": "antiferromagnetic"}, "notes_on_the_results": {"notes": ["With 2% less and more volume (steps of 0.02 in ln V), and the shape and atoms relaxed, in the same magnetic order, the pressure changes by +2.10 and −1.93 GPa, which is a bulk modulus of 101 GPa. Each 1% of volume changes a by 0.25%, b by 0.18% and c by 0.57%.", "The r²SCAN+U gap changes by +22 meV when squeezed and by −22 meV when stretched, so dE/d ln V is −1.10 eV and dE/dP is 10.9 meV per GPa.", "The least direct gap changes by +23 meV when squeezed and by −24 meV when stretched, so its dE/d ln V is −1.18 eV and its dE/dP is 11.7 meV per GPa.", "The integral of the spin density's size, which is 0.29 μB per atom, changes by −0.19% when squeezed and by +0.19% when stretched, so d ln m/d ln V is 0.10.", "Its elastic constants didn't settle whether the structure is mechanically stable, and these results are for it with its symmetry kept."]}, "run_times": {"this_property": ["r²SCAN+U relaxation in a fixed cell, 6 runs (28 atoms, 96 k-points, spin-polarised): from 37 s (3 steps) to 3.5 min (5 steps) on 16 vCPUs, summing to 11 min.", "r²SCAN+U single point with band energies, 3 runs (28 atoms, 96 k-points, bands at 41 k-points, spin-polarised): 26 s to 1.7 min each on 16 vCPUs, summing to 3.4 min.", "Together these used 3.8 vCPU-hours."]}}